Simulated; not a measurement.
{"formula": "YScF6", "space_group": "Fm-3m", "property": "band gap", "method": {"name": "HSE06, without phonons or spin–orbit coupling, but for the values that name the coupling", "program": "dft"}, "structure": {"cell": {"a": 8.383}, "sites": [["Y", "4a", 0, 0, 0], ["Sc", "4b", 0.5, 0.5, 0.5], ["F", "24e", 0.2594, 0, 0]], "relaxed_in": "r²SCAN", "starting_structure": "a calculated one from the Alexandria database"}, "values": {"band_gap_eV": 9.37, "gap_type": "direct", "valence_top_at": "Γ", "conduction_bottom_at": "Γ", "least_direct_gap_eV": 9.37, "band_gap_with_spin_orbit_eV": 9.35}, "ground_state": {"method": "r²SCAN", "program": "dft", "energy_above_hull_meV_per_atom": 53, "band_gap_eV": 7.58, "magnetic_order": "none"}, "notes_on_the_results": {"notes": ["The gap with spin–orbit coupling is HSE06's, less the 0.02 eV that the coupling takes from the gap in r²SCAN on this structure."], "on_the_method": {"known_error": "In our tests on 19 halides to which it gave over 6 eV, HSE06 was 2 eV narrower than the measured gap on average."}}, "run_times": {"this_property": ["HSE06 single point (8 atoms, 4×4×4 k-mesh): 10 s on 16 vCPUs (AMD EPYC).", "r²SCAN+SOC single point with band energies (8 atoms, 4×4×4 k-mesh, with a search for the band edges over many further k-points): 7 s on 16 vCPUs (AMD EPYC).", "Together these used 4.5 vCPU-minutes.", "Of these, the runs added for a study of the band edges with spin–orbit coupling (methods run: r²SCAN+SOC) used 1.9 vCPU-minutes.", "A calculation may also rest on runs that weren't added for it."]}}